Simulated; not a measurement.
{"material": "amorphous SiO₂/largely crystalline HfO₂ with an oxide layer of 50% Al and 50% Hg", "family": "dipole layers between amorphous silica and largely crystalline hafnia", "design": {"dopant": "Hg", "codopant": "Al", "share": 50}, "added_cations_1e14_per_cm2": {"Al": 3.63, "Hg": 3.63}, "method": "Learned potentials made this structure. NEP89 quenched the two films, and PET-MAD relaxed them, and then, with every mass set to 25 u, melted the middle of the stack at 5000 K, held it at 3200 K for 4.5 ps, cooled it to 1400 K in 9 ps and then to 100 K, and relaxed it. r²SCAN at 500 eV (PAW, Γ point, dipole correction) then relaxed it for up to 12 steps, towards 0.12 eV/Å. Atoms tagged 0 stayed where the potentials put them, and those tagged 2 moved as one body. The undoped stacks' and crystalline oxides' values were calculated beforehand in the DFT code, with the same PAW files. A threshold shift is the vacuum step of a blank, which is the same stack with a layer of HfO₂, less this stack's.", "check_against_measurements": "This method missed its check: for six elements, differences between mean shifts were 0.32 V off, where 0.25 was allowed and predicting no change gives 0.44. That supports a large change's direction, and not its size. The other quantities are unchecked. Measured with Al alone, in other stacks: +40 mV for each 10¹⁴/cm² (Suarez-Segovia et al., IEEE Electron Device Letters), and +0.12 V for 0.56 nm of its oxide (Zheng et al., IEEE Transactions on Electron Devices, 2022). No measured shift was compared for Hg.", "limits": "There is no silicon channel, gate metal or fixed charge, and the layer was put at the interface by hand. The potentials have no explicit long-range electrostatics. PET-MAD's energies favour large dipoles more than r²SCAN's do, so it probably exaggerates differences between layers. The slab's free faces can set its gap. The melt's height is fixed by an assumed volume for each oxide, which the added thickness mostly repeats.", "note": "This is one small glass. Its step scatters from glass to glass by 0.6 to 1.2 V, depending on the layer, so only the mean of many is a prediction. A state's shares are as the DFT code divides it among the atoms, and another division would give other shares.", "zero_of_the_shifts": "The blank only adds HfO₂ to HfO₂, which should shift nothing, yet its vacuum step lies 0.26 ± 0.05 V from that of the stack with no layer, for an unknown cause. So the zero of these shifts is unsure by about that much, and those from the blank were mostly more negative than the measured ones.", "threshold_shift_of_all_cells_V": {"mean": -0.323, "standard_error": 0.075, "cells": 103, "mean_from_the_stack_with_no_layer": -0.052}, "r2SCAN": {"vacuum_step_hafnia_less_silica_eV": -1.082, "slab_gap_eV": 0.615, "highest_filled_state_shares": {"Si": 0.0, "O": 0.95, "Hf": 0.05, "Al": 0.0, "Hg": 0.0}, "lowest_empty_state_shares": {"Si": 0.01, "O": 0.48, "Hf": 0.02, "Al": 0.01, "Hg": 0.48}, "threshold_shift_V": -0.31, "largest_force_left_eV_per_angstrom": 1.073, "dopants": {"Al": {"effective_coordination_number": 4.4, "oxygen_bond_angstrom": 1.816, "share_of_its_oxygens_on_Si": 0.44, "share_of_its_oxygens_on_Hf": 0.61}, "Hg": {"effective_coordination_number": 2.47, "oxygen_bond_angstrom": 2.131, "share_of_its_oxygens_on_Si": 0.4, "share_of_its_oxygens_on_Hf": 0.6}}, "Si_O_Si_bridges": 43, "oxygens_on_one_Si": 10, "O_O_bonds": 0}, "structure_from_the_learned_potentials": {"cell_angstrom": [10.5, 10.5, 29.0], "elements": "Si O O O O O O O O O Si Si O Si O O O O O Si O O Si Si Si O O Si O O O O O Si Si Si Si O O O Si O Si O O Si O Si O O O O O O O Si Si O O Si O Si Si O O Si O O O O O Si Hf Hf O Hf Hf O O O Hf O Hf O O O O O O O O O O O Hf Hf O O O O O O O O O O O Hf O O O Hf O Hf Hf O Hf O O Hf O Hf Hf O O Hf O O Hf O O Hf Hf O Hf O O O Hf O Hf O O Hf O Al Hg Al O O O O Hg O Al O O O O Al Hg Hg", "tags": "010010000000111110100001100110100011110101010110101010110010011000011110111212122212222222211122112221121221121212111212122211122111212111121221111111111111111111", "positions_angstrom": [[1.001, 0.464, 6.39], [0.448, 8.991, 10.1], [0.733, 9.462, 5.763], [10.414, 1.648, 6.048], [1.821, 10.5, 18.168], [9.079, 9.995, 8.727], [3.467, 5.588, 7.602], [7.79, 6.24, 5.402], [2.524, 7.428, 5.777], [0.857, 7.606, 7.715], [3.625, 1.691, 6.853], [9.263, 5.832, 5.984], [1.863, 7.732, 14.472], [4.095, 9.66, 11.932], [6.875, 0.577, 12.131], [6.953, 3.121, 12.458], [6.895, 6.523, 11.818], [1.061, 4.887, 7.951], [4.47, 0.223, 13.096], [0.24, 6.236, 8.344], [2.949, 3.075, 7.34], [9.174, 3.035, 8.081], [0.988, 7.881, 6.112], [8.254, 5.794, 11.24], [2.255, 3.83, 11.256], [4.939, 6.402, 5.454], [7.831, 2.153, 6.024], [0.765, 1.954, 11.627], [0.688, 6.351, 9.882], [4.55, 7.909, 7.534], [2.562, 9.262, 12.234], [6.599, 3.22, 8.081], [0.977, 0.293, 7.996], [2.572, 4.368, 8.214], [6.756, 1.954, 11.326], [0.08, 10.354, 9.298], [0.07, 7.563, 10.752], [7.231, 8.967, 10.542], [10.41, 6.859, 5.392], [5.104, 8.396, 12.117], [3.802, 6.824, 6.569], [7.907, 2.232, 10.199], [9.294, 2.764, 6.458], [8.017, 4.776, 9.957], [5.089, 1.95, 6.186], [6.218, 7.81, 11.105], [2.851, 4.12, 9.773], [7.906, 3.385, 9.058], [0.617, 3.562, 11.218], [3.947, 0.714, 8.087], [5.35, 1.953, 10.398], [9.305, 6.053, 7.609], [0.256, 1.034, 10.383], [6.349, 5.993, 7.564], [0.299, 1.48, 13.047], [7.333, 2.755, 14.063], [7.565, 9.588, 9.058], [6.233, 4.165, 5.627], [0.652, 7.492, 12.23], [6.339, 5.727, 5.957], [6.504, 0.295, 8.832], [4.994, 0.688, 9.396], [1.435, 8.58, 13.155], [2.498, 0.951, 5.942], [7.126, 8.416, 8.039], [6.422, 2.822, 6.494], [9.533, 4.225, 5.732], [8.991, 5.306, 12.577], [5.508, 7.168, 9.798], [8.454, 1.593, 14.263], [4.264, 10.118, 10.385], [5.906, 7.376, 8.269], [3.381, 5.754, 18.091], [8.714, 2.813, 19.31], [1.523, 6.504, 18.814], [8.765, 7.065, 23.179], [5.243, 8.291, 19.352], [1.762, 8.319, 21.595], [3.573, 9.36, 20.035], [1.765, 0.345, 21.79], [3.514, 9.731, 22.079], [5.264, 8.319, 21.597], [0.099, 7.919, 15.52], [0.017, 5.915, 23.603], [3.514, 3.108, 23.55], [8.764, 5.593, 21.793], [0.014, 8.355, 23.552], [5.263, 3.069, 21.594], [7.01, 3.107, 23.549], [7.014, 8.358, 23.554], [3.516, 0.668, 23.603], [5.773, 9.842, 17.76], [3.395, 4.342, 19.939], [8.543, 1.23, 17.973], [3.515, 4.48, 22.079], [0.014, 9.73, 22.081], [2.883, 4.869, 12.284], [0.308, 9.518, 13.835], [0.015, 3.107, 23.548], [7.013, 0.668, 23.608], [1.765, 3.07, 21.594], [10.474, 9.31, 19.883], [7.058, 4.253, 19.995], [3.515, 5.918, 23.606], [3.523, 7.882, 18.063], [8.764, 8.32, 21.597], [5.266, 0.344, 21.789], [1.77, 2.831, 19.489], [9.1, 6.623, 18.554], [5.263, 5.594, 21.79], [1.696, 3.982, 17.802], [7.014, 9.73, 22.083], [0.113, 1.768, 19.084], [1.766, 7.065, 23.177], [5.176, 3.124, 19.442], [0.099, 5.967, 16.103], [10.28, 0.161, 17.516], [8.763, 0.343, 21.794], [8.683, 4.194, 17.902], [5.265, 1.815, 23.177], [5.376, 4.28, 17.872], [8.764, 1.816, 23.179], [5.264, 7.065, 23.179], [7.013, 5.918, 23.603], [5.978, 1.959, 14.554], [10.492, 5.329, 17.996], [3.563, 1.965, 19.041], [0.015, 0.668, 23.604], [1.766, 1.817, 23.177], [7.03, 9.652, 20.004], [0.529, 8.607, 17.309], [1.84, 8.588, 19.086], [7.013, 4.481, 22.078], [6.441, 9.514, 14.742], [0.015, 4.481, 22.078], [8.624, 7.215, 14.879], [9.285, 9.7, 15.672], [6.678, 7.053, 16.966], [8.684, 8.262, 19.528], [1.767, 5.595, 21.787], [6.935, 5.659, 18.381], [3.51, 8.358, 23.549], [8.764, 3.069, 21.595], [7.507, 8.603, 16.026], [9.024, 7.123, 10.648], [8.491, 5.591, 14.207], [3.824, 0.095, 17.601], [7.151, 0.243, 18.554], [0.018, 4.196, 19.917], [0.345, 1.184, 15.934], [3.348, 5.621, 16.164], [7.017, 7.168, 19.794], [3.058, 5.343, 14.234], [6.676, 1.787, 19.346], [6.167, 0.381, 13.739], [5.005, 6.319, 19.127], [8.301, 9.33, 17.878], [2.467, 2.19, 11.654], [7.678, 4.189, 14.757], [9.976, 0.639, 14.426], [2.116, 2.837, 16.007], [3.328, 1.863, 13.983]]}, "structure_after_r2SCAN": {"cell_angstrom": [10.5, 10.5, 29.0], "elements": "Si O O O O O O O O O Si Si O Si O O O O O Si O O Si Si Si O O Si O O O O O Si Si Si Si O O O Si O Si O O Si O Si O O O O O O O Si Si O O Si O Si Si O O Si O O O O O Si Hf Hf O Hf Hf O O O Hf O Hf O O O O O O O O O O O Hf Hf O O O O O O O O O O O Hf O O O Hf O Hf Hf O Hf O O Hf O Hf Hf O O Hf O O Hf O O Hf Hf O Hf O O O Hf O Hf O O Hf O Al Hg Al O O O O Hg O Al O O O O Al Hg Hg", "tags": "010010000000111110100001100110100011110101010110101010110010011000011110111212122212222222211122112221121221121212111212122211122111212111121221111111111111111111", "positions_angstrom": [[1.001, 0.464, 6.39], [0.434, 8.966, 10.092], [0.733, 9.462, 5.763], [10.414, 1.648, 6.048], [1.2, 10.331, 17.862], [9.079, 9.995, 8.727], [3.467, 5.588, 7.602], [7.79, 6.24, 5.402], [2.524, 7.428, 5.777], [0.857, 7.606, 7.715], [3.625, 1.691, 6.853], [9.263, 5.832, 5.984], [1.641, 7.658, 14.435], [4.095, 9.668, 11.925], [6.73, 0.625, 12.028], [6.697, 3.196, 12.325], [6.929, 6.55, 11.848], [1.061, 4.887, 7.951], [4.347, 0.33, 13.017], [0.24, 6.236, 8.344], [2.949, 3.075, 7.34], [9.174, 3.035, 8.081], [0.988, 7.881, 6.112], [8.243, 5.769, 11.25], [1.915, 4.003, 11.107], [4.939, 6.402, 5.454], [7.831, 2.153, 6.024], [0.475, 2.033, 11.594], [0.695, 6.332, 9.888], [4.55, 7.909, 7.534], [2.589, 9.128, 12.222], [6.599, 3.22, 8.081], [0.977, 0.293, 7.996], [2.572, 4.368, 8.214], [6.631, 1.979, 11.207], [0.084, 10.32, 9.276], [0.023, 7.543, 10.725], [7.265, 8.978, 10.552], [10.41, 6.859, 5.392], [5.147, 8.437, 12.12], [3.802, 6.824, 6.569], [7.878, 2.22, 10.195], [9.294, 2.764, 6.458], [7.967, 4.754, 9.973], [5.089, 1.95, 6.186], [6.248, 7.819, 11.108], [2.784, 4.045, 9.767], [7.906, 3.385, 9.058], [0.342, 3.556, 10.958], [3.947, 0.714, 8.087], [5.243, 1.993, 10.297], [9.305, 6.053, 7.609], [0.259, 0.984, 10.407], [6.349, 5.993, 7.564], [-0.172, 1.673, 12.976], [7.083, 2.905, 13.908], [7.565, 9.588, 9.058], [6.233, 4.165, 5.627], [0.523, 7.494, 12.236], [6.339, 5.727, 5.957], [6.504, 0.295, 8.832], [4.974, 0.651, 9.363], [1.381, 8.572, 13.1], [2.498, 0.951, 5.942], [7.126, 8.416, 8.039], [6.422, 2.822, 6.494], [9.533, 4.225, 5.732], [9.051, 5.214, 12.53], [5.548, 7.163, 9.809], [7.904, 1.506, 14.171], [4.238, 10.101, 10.365], [5.906, 7.376, 8.269], [2.664, 5.536, 17.84], [8.028, 2.638, 18.928], [0.819, 6.301, 18.462], [8.107, 6.904, 22.734], [4.601, 8.078, 18.949], [1.103, 8.158, 21.149], [2.94, 9.208, 19.589], [1.106, 0.183, 21.344], [2.856, 9.57, 21.633], [4.605, 8.158, 21.151], [-0.3, 7.963, 15.152], [-0.641, 5.754, 23.157], [2.856, 2.947, 23.104], [8.106, 5.431, 21.347], [-0.644, 8.194, 23.106], [4.604, 2.907, 21.148], [6.352, 2.946, 23.103], [6.355, 8.196, 23.109], [2.857, 0.507, 23.158], [5.103, 9.628, 17.402], [2.742, 4.201, 19.467], [7.912, 1.064, 17.546], [2.856, 4.319, 21.633], [-0.644, 9.568, 21.635], [2.384, 5.227, 12.002], [0.26, 9.596, 13.706], [-0.644, 2.945, 23.102], [6.355, 0.506, 23.162], [1.106, 2.908, 21.148], [9.797, 9.211, 19.4], [6.41, 4.074, 19.535], [2.856, 5.756, 23.16], [2.806, 7.639, 17.699], [8.105, 8.158, 21.151], [4.608, 0.182, 21.343], [1.126, 2.578, 19.099], [8.466, 6.478, 18.024], [4.605, 5.433, 21.344], [0.992, 3.771, 17.465], [6.355, 9.569, 21.637], [-0.572, 1.548, 18.784], [1.107, 6.903, 22.731], [4.548, 2.911, 19.007], [-0.554, 5.647, 15.532], [9.682, -0.011, 17.316], [8.105, 0.182, 21.348], [8.05, 3.989, 17.475], [4.606, 1.654, 22.731], [4.819, 3.992, 17.397], [8.106, 1.654, 22.733], [4.605, 6.904, 22.733], [6.354, 5.757, 23.157], [5.595, 2.204, 14.416], [9.811, 5.1, 17.63], [2.922, 1.779, 18.671], [-0.644, 0.506, 23.158], [1.107, 1.655, 22.731], [6.412, 9.454, 19.544], [-0.061, 8.405, 16.99], [1.211, 8.376, 18.806], [6.354, 4.32, 21.633], [6.139, 9.649, 14.66], [-0.643, 4.319, 21.632], [8.326, 7.273, 14.504], [8.946, 9.7, 15.309], [6.135, 6.806, 16.4], [8.031, 8.055, 19.114], [1.108, 5.433, 21.341], [6.271, 5.444, 17.892], [2.852, 8.197, 23.103], [8.105, 2.908, 21.149], [7.058, 8.385, 15.69], [8.995, 7.081, 10.584], [8.705, 5.515, 14.243], [3.162, -0.162, 17.201], [6.506, 0.059, 18.11], [-0.675, 4.026, 19.462], [-0.036, 1.16, 15.712], [2.642, 4.933, 15.894], [6.377, 6.971, 19.306], [2.342, 5.264, 13.975], [6.032, 1.578, 18.922], [6.046, 0.514, 13.651], [4.414, 6.088, 18.585], [7.745, 9.175, 17.454], [2.17, 2.487, 11.904], [7.578, 4.234, 14.607], [9.561, 0.608, 14.226], [1.268, 2.777, 15.473], [3.647, 2.563, 13.527]]}, "run_times": ["melt and quench of 2 cells with the learned potential PET-MAD, 64 runs (162 atoms): 2,296 to 6,358 s each on 4 vCPUs (AMD EPYC, Intel Xeon).", "r²SCAN relaxation, 126 runs (162 atoms): 115 to 1,462 s each on 16 vCPUs (AMD EPYC, Intel Xeon).", "HSE06 single point, 4 runs (162 atoms): 617 to 666 s each on 16 vCPUs (AMD EPYC)."]}